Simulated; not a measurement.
{"formula": "Sc6Co2Ag", "space_group": "Immm", "property": "magnetic ground state among collinear orders", "method": {"name": "r²SCAN", "program": "dft", "known_error": "On metals of V to Ni other than oxides and halides in our tests, it told rightly whether a magnet has a net moment or is an antiferromagnet in 82 of 96, made strong magnets' net moments 14% too large on average, and gave moments to 13 of 22 that have no magnetic order. Its competing phases and elements may have used any of our builds. Put on one zero, their energies agreed within 0.13 meV per atom in nine of ten, but about one magnetic run in fifty ended in another state."}, "notes": ["The moments are spins alone, and a site's is that within a sphere whose radius is about 0.4 of its atom's shortest bond.", "A label such as Sc1 counts that element's sites, in the structure's order.", "r²SCAN puts the magnetic metals Cr, Fe and Co too low in energy beside many of their compounds, so one that has been made can seem unstable, most of all where that element is among its competing phases.", "Plain r²SCAN's moments in the antiferromagnetic metals that we tested were about right where the measured ones are large, but 1 to 2 μB too high where those are about 2 μB or less. Plain r²SCAN also gives moments, small or large, to many metals that have no magnetic order."], "caution": "Some of these results are doubtful; see the notes after them.", "values": {"magnetic_order": "antiferromagnetic", "kind_of_order_is_decided_in_this_method": false, "net_moment_μB_per_formula_unit": 0.0, "site_moments_μB": {"Sc1": [0.12, -0.12], "Sc2": [0.09, -0.09], "Co1": [0.64, -0.64], "Co2": [0.54, -0.54]}, "list_of_orders": [{"order": "the ground state's order (spins opposed in none of the Co1–Co1 pairs at 2.86 Å, none of the Co1–Co2 pairs at 3.76 Å, all at 5.41 Å and all of the Co1–Co1 pairs at 6.52 Å)", "energy_meV_per_magnetic_atom": -0.7}, {"order": "parallel spins on Co1 and Co2", "energy_meV_per_magnetic_atom": 0}, {"order": "spins opposed in none of the Co1–Co1 pairs at 2.86 Å, all of the Co1–Co2 pairs at 3.76 Å, none at 5.41 Å and all of the Co1–Co1 pairs at 6.52 Å", "energy_meV_per_magnetic_atom": 2.2}]}, "structure": {"cell": {"a": 8.689, "b": 8.881, "c": 9.193}, "sites": [["Sc", "8l", 0, 0.2981, 0.2407], ["Sc", "8m", 0.1904, 0, 0.1729], ["Sc", "8n", 0.2822, 0.3162, 0], ["Co", "4g", 0, 0.1605, 0], ["Co", "4i", 0, 0, 0.3809], ["Ag", "2b", 0, 0.5, 0.5], ["Ag", "2d", 0.5, 0, 0.5]], "relaxed_in": "r²SCAN", "starting_structure": "a calculated one from the Alexandria database"}, "ground_state": {"method": "r²SCAN", "program": "dft", "energy_above_hull_meV_per_atom": 46}, "notes_on_the_results": {"notes": ["By their coarse meshes of k-points, the list's energies can be several meV off.", "The magnetic order is undecided, since the lowest states are too close to rank with confidence. One of them has a net moment of 0.4 μB per formula unit, and the values are for another. Spins are parallel out to 3.78 Å, and opposed in all of the Co1–Co2 pairs at 5.40 Å and in none at 5.87 Å. The spins form alternating (100) layers, 4.3 Å apart.", "This is the lowest state found from 20 collinear starts. The list's distances and energies, per Co, are from rougher runs with fewer k-points, on the structure relaxed from parallel spins. With the two compared states relaxed and with the full k-points, this state lies 0.7 meV per Co below the state whose large Co spins are parallel. The list leaves out further states, from +2.9 up."]}}